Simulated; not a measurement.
{"formula": "MgTi2FeIr2Al2", "space_group": "P-4m2", "property": "magnetic moments under pressure", "method": {"name": "r²SCAN, from cells of slightly less and more volume with the shape and atoms relaxed, at 0 K", "program": "dft", "known_error": "In our tests of r²SCAN on three strongly magnetic metals, the net moment's fall with pressure was within 12% of the measured one in two of them, but three times too small in YFe₂, and in 29 crystals whose d ln m/d ln V was 1 or more, another meta-GGA found no magnetic order in half, and typically differed by a factor of two in the rest."}, "notes": ["The values leave out spin–orbit coupling.", "The remaining notes are on the crystal's structure and ground state.", "r²SCAN puts the magnetic metals Cr, Fe and Co too low in energy beside many of their compounds, so one that has been made can seem unstable, most of all where that element is among its competing phases.", "r²SCAN can give a metal moments that are too large, or that the real one lacks, and can choose the wrong order."], "values": {"log_moment_slope_with_log_volume": 2.73, "hydrostatic_bulk_modulus_GPa": 165}, "structure": {"cell": {"a": 4.316, "c": 6.178}, "sites": [["Mg", "1a", 0, 0, 0], ["Ti", "2g", 0, 0.5, 0.2642], ["Fe", "1c", 0.5, 0.5, 0.5], ["Ir", "1b", 0.5, 0.5, 0], ["Ir", "1d", 0, 0, 0.5], ["Al", "2g", 0, 0.5, 0.7382]], "relaxed_in": "r²SCAN", "starting_structure": "a calculated one from the Open Quantum Materials Database"}, "ground_state": {"method": "r²SCAN", "program": "dft", "energy_above_hull_meV_per_atom": 51, "magnetic_order": "antiferromagnetic"}, "notes_on_the_results": {"notes": ["With 2% less and more volume (steps of 0.02 in ln V), and the shape and atoms relaxed, in the same magnetic order, the pressure changes by +3.44 and −3.17 GPa, which is a bulk modulus of 165 GPa. Each 1% of volume changes a by 0.32% and c by 0.35%.", "The integral of the spin density's size, which is 0.37 μB per atom, changes by −5.73% when squeezed and by +5.21% when stretched, so d ln m/d ln V is 2.73."]}, "run_times": {"this_property": ["r²SCAN relaxation in a fixed cell, 5 runs (16 atoms, 392 k-points, spin-polarised): from 34 s (2 steps) to 1.9 min (3 steps) on 16 vCPUs, summing to 4.5 min."]}}